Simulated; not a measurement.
{"formula": "Ba6As2PCl3", "space_group": "C2/m", "property": "electric field gradients and quadrupole couplings", "method": {"name": "r²SCAN+rVV10", "program": "dft", "known_error": "In our tests on 74 crystals, 83 quadrupole couplings of various elements lay typically 10% from the measured ones, and within 25% four times in five, though small ones can be far off."}, "notes": ["The gradients are for atoms at rest. Vzz is the tensor's principal value of largest size. A coupling is the size of eQVzz/h, for the isotope's tabulated quadrupole moment Q (Stone, IAEA, INDC(NDS)-0833, 2021). A site's number counts its element's sites in the structure's order.", "The remaining notes are on the crystal's structure and ground state.", "The gap in r²SCAN+rVV10 is typically 20 to 30% too narrow, by our tests."], "values": {"sites": {"Ba1": {"Vzz_1e21_V_per_m2": 5.59, "asymmetry": 0.0, "isotope": "137Ba", "quadrupole_coupling_size_MHz": 31.9, "highest_NQR_line_MHz": 16.0}, "Ba2": {"Vzz_1e21_V_per_m2": 5.33, "asymmetry": 0.01, "isotope": "137Ba", "quadrupole_coupling_size_MHz": 30.4, "highest_NQR_line_MHz": 15.2}, "As": {"Vzz_1e21_V_per_m2": 3.55, "asymmetry": 0.01, "isotope": "75As", "quadrupole_coupling_size_MHz": 26.7, "highest_NQR_line_MHz": 13.4}, "P": {"Vzz_1e21_V_per_m2": 1.39, "asymmetry": 0.02}, "Cl1": {"Vzz_1e21_V_per_m2": -1.63, "asymmetry": 0.22, "Vzz_axis": "at 54° to its shortest bond (to Ba)", "isotope": "35Cl", "quadrupole_coupling_size_MHz": 3.22, "highest_NQR_line_MHz": 1.62}, "Cl2": {"Vzz_1e21_V_per_m2": -1.63, "asymmetry": 0.11, "Vzz_axis": "at 53° to its shortest bond (to Ba)", "isotope": "35Cl", "quadrupole_coupling_size_MHz": 3.22, "highest_NQR_line_MHz": 1.61}}}, "structure": {"cell": {"a": 8.14, "b": 14.1, "c": 7.908, "beta": 110.07}, "sites": [["Ba", "4i", 0.2525, 0, 0.7706], ["Ba", "8j", 0.2413, 0.1645, 0.2303], ["As", "4g", 0, 0.3333, 0], ["P", "2a", 0, 0, 0], ["Cl", "2d", 0, 0.5, 0.5], ["Cl", "4h", 0, 0.1668, 0.5]], "relaxed_in": "r²SCAN+rVV10", "starting_structure": "a calculated one from the Alexandria database"}, "ground_state": {"method": "r²SCAN+rVV10", "program": "dft", "energy_above_hull_meV_per_atom": 0, "magnetic_order": "none"}, "notes_on_the_results": {"notes": ["By Löwdin's projections, Cl1's p orbital along the axis of Vzz holds 1.83 electrons, and the two across it 1.83 each on average; Cl2's p orbital along the axis of Vzz holds 1.83 electrons, and the two across it 1.83 each on average. These counts move charge from anions to cations, so they compare only between sites with like neighbours, and to about 0.03 electron. In our tests an imbalance of under 0.2 electron followed the gradient poorly."]}, "run_times": {"this_property": ["r²SCAN+rVV10 single point with electric field gradients (12 atoms, 96 k-points): 11 s on 16 vCPUs (Intel Xeon).", "r²SCAN+rVV10 single point (12 atoms, 96 k-points): 13 s on 16 vCPUs (Intel Xeon).", "Together these used 6.4 vCPU-minutes."]}}